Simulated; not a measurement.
{"formula": "AgZn3Ga3", "space_group": "P6_3/m", "property": "Bader charges", "method": {"name": "r²SCAN, with Bader's analysis of the density", "program": "our DFT code", "known_error": "In our tests on over 100 crystals, our DFT code's and VASP's mean charges of an element differed by 0.01 e in the median, and by about 0.3 e at most, in perchlorates, where our DFT code's match a calculation with all the electrons."}, "notes": ["A Bader charge is not an oxidation state: in a salt it's usually smaller, and in an alloy it also counts how the atoms share the space.", "Our own script averages the atoms' charges, and gives any maximum of the density on a bond between two like atoms of a non-metal or metalloid to those atoms.", "Electrons between the atoms, as in an electride, count as an atom's unless the density has a maximum there."], "structure": {"cell": {"a": 7.72, "c": 4.458}, "sites": [["Ag", "2c", "1/3", "2/3", 0.25], ["Zn", "6h", 0.5188, 0.0946, 0.25], ["Ga", "6h", 0.1074, 0.8538, 0.25]], "relaxed_in": "r²SCAN", "starting_structure": "a calculated one from the Alexandria database"}, "values": {"mean_charges_e": {"Ag": -0.38, "Zn": 0.12, "Ga": 0.01}, "mean_basin_volumes_Å3": {"Ag": 18.1, "Zn": 14.8, "Ga": 17.5}}, "ground_state": {"method": "r²SCAN", "program": "our DFT code", "energy_above_hull_meV_per_atom": 120, "magnetic_order": "none"}, "run_times": {"this_property": ["Our DFT code, r²SCAN single point with Bader charges (14 atoms, 539 k-points): 15 s on 16 vCPUs (AMD EPYC)."]}}